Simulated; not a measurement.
{"formula": "LiCrV(PO4)2(OH)2", "space_group": "P1", "property": "effective masses", "method": {"name": "r²SCAN+U without spin–orbit coupling or phonons, as the bare bands' conductivity masses, averaged over each edge's carriers at 300 K", "program": "The DFT code and BoltzTraP2 26.3.1"}, "notes": ["A carrier's mass is the harmonic mean over directions.", "The distance to the next band is the least at one k-point, among the states within 0.1 eV of the edge.", "A density-of-states mass is that of one band with both spins which would hold as many carriers.", "The moments are held in their order, which a real crystal may have lost at 300 K. Another order, even of nearly the same energy, can halve or double a heavy mass.", "Values are capped at 50 mₑ. A heavier mass is only rough, and the interpolation's noise can make it far too light.", "These masses can depend strongly on the U, and with the same U two codes differed by a quarter in one of our tests. Real carriers in such a crystal may hop as small polarons, which are left out.", "Coordinates of k are in the reciprocal axes of the conventional cell.", "The remaining notes are on the crystal's structure and ground state.", "In our tests on oxides, the gap in r²SCAN with a U missed measured ones by 0.5 eV on average, and was about as often too wide as too narrow.", "r²SCAN+U can choose the wrong magnetic order, or give one to a crystal that really has none."], "caution": "Some of these results are doubtful; see the notes after them.", "structure": {"cell": {"a": 5.211, "b": 5.233, "c": 7.251, "alpha": 106.21, "beta": 109.13, "gamma": 98.6}, "sites": [["Li", "1a", -0.0265, -0.0116, -0.0122], ["Cr", "1a", 0.8041, 0.4169, 0.8661], ["V", "1a", 0.8083, 0.4299, 0.3747], ["H", "1a", 0.1454, 0.4482, 0.2034], ["H", "1a", 0.4821, 0.4692, 0.5531], ["P", "1a", 0.1415, 0.0848, 0.6368], ["P", "1a", 0.4775, 0.7671, 0.1033], ["O", "1a", 0.0565, 0.7802, 0.4881], ["O", "1a", 0.105, 0.2739, 0.5052], ["O", "1a", 0.1676, 0.6958, 0.958], ["O", "1a", 0.4465, 0.1568, 0.7837], ["O", "1a", 0.5044, 0.5832, 0.2387], ["O", "1a", 0.5552, 0.0746, 0.2395], ["O", "1a", 0.6833, 0.4825, 0.5989], ["O", "1a", 0.6729, 0.7327, 0.986], ["O", "1a", 0.9496, 0.1089, 0.758], ["O", "1a", 0.9429, 0.3561, 0.139]], "relaxed_in": "r²SCAN+U (U = 1 eV on Cr and 1 eV on V)", "starting_structure": "a calculated one from the Materials Project"}, "values": {"electron_mass_mₑ": 2.8, "electron_masses_by_direction_mₑ": {"along b": 0.96, "at 10° from a": "over 50", "at 4° from the normal to the ab plane": "over 50"}, "electron_density_of_states_mass_mₑ": 5.9, "effective_density_of_conduction_states_at_300_K_per_cm3": 3.6e+20, "conduction_bottom_at": "zone-boundary point k = (0.5, 0, 0)", "distance_to_the_next_conduction_band_of_its_spin_eV": 0.17, "distance_to_the_conduction_bottom_of_the_other_spin_eV": 0.84, "hole_mass_mₑ": 4.2, "hole_masses_by_direction_mₑ": {"at 2° from a": 1.8, "at 11° from the normal to the ac plane": 6.5, "at 20° from [01−1]": "over 50"}, "hole_density_of_states_mass_mₑ": 4.3, "effective_density_of_valence_states_at_300_K_per_cm3": 2.2e+20, "valence_top_at": "zone-boundary point k = (0.5, 0, −0.5)", "distance_to_the_next_valence_band_of_its_spin_eV": 0.14, "distance_to_the_valence_top_of_the_other_spin_eV": 1.0}, "ground_state": {"method": "r²SCAN+U", "program": "dft", "energy_above_hull_meV_per_atom": 6, "magnetic_order": "ferromagnetic"}, "notes_on_the_results": {"notes": ["The conduction band comes within 0.02 eV of its bottom at the zone-boundary point k = (0.5, 0, −0.5) too.", "Electrons, whose edge lies at the zone-boundary point k = (0.5, 0, 0): 0.96 mₑ along b, 55 at 10° from a and 300 at 4° from the normal to the ab plane, with a harmonic mean of 2.83. Their band comes within 0.02 eV of that edge at the zone-boundary point k = (0.5, 0, −0.5), where the gap counts as direct. Their density-of-states mass, that of one band with both spins which would hold as many carriers as all their valleys do, is 5.92 mₑ. At the edge's own wavevector, the next band of its spin lies 0.28 eV higher. Among the states within 0.1 eV of the edge, that vertical distance falls to about 0.17 eV. The other spin's edge lies about 0.84 eV higher.", "Holes, whose edge lies at the zone-boundary point k = (0.5, 0, −0.5): 1.84 mₑ at 2° from a, 6.54 at 11° from the normal to the ac plane and 52 at 20° from [01−1], with a harmonic mean of 4.20. Their density-of-states mass, that of one band with both spins which would hold as many carriers as all their valleys do, is 4.26 mₑ. At the edge's own wavevector, the next band of its spin lies 0.33 eV lower. Among the states within 0.1 eV of the edge, that vertical distance falls to about 0.14 eV. The other spin's edge lies about 1.00 eV lower.", "The gap of these bands, 1.15 eV, is well under HSE06's, 2.56, but HSE06 can overstate the gaps of such compounds, so either may be the nearer.", "The remaining notes are on the crystal's structure and ground state.", "The gap depends on the magnetic order: on the k-points of the final runs in r²SCAN+U, an order with opposed spins at +0.5 meV per Cr or V atom has a gap about 0.4 eV wider than the given order's."], "on_the_method": {"known_error": "We have no test on magnets or on bands as narrow as its holes', whose masses depend strongly on the functional and the U, and whose real carriers often hop as small polarons."}}, "run_times": {"this_property": ["r²SCAN+U single point with band energies, 5 runs (17 atoms, 320 k-points, spin-polarised): from 59 s (bands at 271 k-points) to 2.1 min (bands at 295 k-points) on 16 vCPUs (Intel Xeon), summing to 6.9 min.", "BoltzTraP2, band interpolation and Boltzmann transport (17 atoms, 5 bands, 686 irreducible k-points): 19 s on 4 vCPUs (Intel Xeon).", "Together these used 1.9 vCPU-hours."]}}